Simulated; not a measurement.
{"formula": "ScPuO4", "space_group": "R-3m", "property": "magnetic ground state among collinear orders", "method": {"name": "r²SCAN+U (U = 1 eV on Pu)", "program": "dft", "known_error": "Our tests don't give its error for the magnetic order of a compound of Np or Pu, and it can choose the wrong order, or give one to a crystal that really has none."}, "notes": ["The moments are spins alone, and a site's is that within a sphere whose radius is about 0.4 of its atom's shortest bond.", "A label such as O1 counts that element's sites, in the structure's order.", "The values with spin–orbit coupling rest on a further run, with no atom moved and the spins started along c. All the others leave it out. A small change in an actinide's spin doesn't show that the coupling matters little.", "The moments on plutonium are the spins alone, without the orbital moment, which opposes the spin and is usually as large or larger. The real moments on plutonium, and their order, may be quite different, or they may vanish.", "With spin–orbit coupling a gap in r²SCAN+U is usually too narrow, so it needn't be nearer the real one than the gap without."], "caution": "Some of these results are doubtful; see the notes after them.", "values": {"magnetic_order": "ferromagnetic", "kind_of_order_is_decided_in_this_method": true, "net_moment_μB_per_formula_unit": 3.0, "magnetisation_T": 0.5, "site_moments_μB": {"Pu": 2.86, "O1": -0.04, "O2": -0.13}, "with_spin_orbit": {"sizes_of_spin_moments_μB": {"Pu": 2.71}, "net_spin_moment_μB_per_formula_unit": 2.9}, "without_it_on_the_same_k_points": {"sizes_of_spin_moments_μB": {"Pu": 2.86}, "net_spin_moment_μB_per_formula_unit": 3.0}, "list_of_orders": [{"order": "parallel spins", "energy_meV_per_magnetic_atom": 0}, {"order": "spins opposed in none of the Pu–Pu pairs at 3.79 Å, half at 6.02 Å and none at 6.57 Å", "energy_meV_per_magnetic_atom": 1.8}, {"order": "spins opposed in none of the Pu–Pu pairs at 3.79 Å, all at 6.02 Å and none at 6.57 Å", "energy_meV_per_magnetic_atom": 3.6}, {"order": "spins opposed in 2/3 of the Pu–Pu pairs at 3.79 Å, 1/3 at 6.02 Å and 2/3 at 6.57 Å", "energy_meV_per_magnetic_atom": 15.0}]}, "structure": {"cell": {"a": 3.793, "c": 16.827}, "sites": [["Sc", "3a", 0, 0, 0], ["Pu", "3b", 0, 0, 0.5], ["O", "6c", 0, 0, 0.1267], ["O", "6c", 0, 0, 0.3757]], "relaxed_in": "r²SCAN+U (U = 1 eV on Pu)", "starting_structure": "a calculated one from the Open Quantum Materials Database"}, "ground_state": {"method": "r²SCAN+U", "program": "dft", "energy_above_hull_meV_per_atom": 57}, "notes_on_the_results": {"notes": ["By their coarse meshes of k-points, the list's energies can be several meV off.", "This is the lowest state found from seven collinear starts. The list's distances and energies, per Pu, are from rougher runs with fewer k-points, on the structure relaxed from parallel spins. With the full k-points, and relaxed only where that promised a gain, the best other state of short period (spins opposed in none of the pairs at 3.79 Å, all at 6.02 Å and none at 6.57 Å) lies 3.8 meV per Pu higher. An order that turns over less often, as with two layers up and two down, or unevenly, as with one spin in four, lies closer to parallel spins, at +1.9 meV per Pu with the full k-points, but isn't counted as the best other state. The list leaves out further states, from +15.3 up.", "The electrons with a U may settle in several states, and this is the lowest that a search found in this cell."]}}